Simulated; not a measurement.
{"formula": "La2Pd4Zn3Ge", "space_group": "P-4m2", "property": "optical response and colour of a metal", "method": {"name": "r²SCAN", "program": "dft", "known_error": "In our tests on 21 metals, its reflectance near 633 nm missed the measured one by 4 percentage points in the median, but by 19 to 28 in copper, TiN and AuAl₂, and in an earlier test by 38 in VN."}, "notes": ["The spectrum is that of independent particles, without local fields or spin–orbit coupling. The free electrons' damping isn't calculated, but taken as 0.1 eV. The transitions between bands are smeared by 0.1 eV, and their lifetimes, which would smooth peaks and dips, are left out.", "A reflectance is a flat surface's at normal incidence, and the colour is that of its mirror reflection in daylight. They and ε are means over polarisations. The film is free-standing and has that mean ε, and the sunlight is AM1.5G. The sphere is far smaller than the wavelength, and a value for a range is a mean over photon energy. The dip is the lowest clear local minimum from 390 to 750 nm, and its place is only rough.", "r²SCAN misplaces the f levels of La, so the transitions from or to them are unreliable.", "The lowest plasmon is taken as the first energy at which ε₁ rises through zero with an ε₂ under 2, or under 5 if that zero is sharp. The strongest peak of energy loss can lie far higher. Over 8 eV ε₁ often grazes zero, so the plasmon can be many eV wide, and another zero could have counted. Its energy hasn't been tested against measurement."], "values": {"unscreened_plasma_energy_of_free_electrons_eV": 3.82, "least_unscreened_plasma_energy_over_polarisations_eV": 2.75, "polarisation_of_plasmon_and_onset": "across c", "lowest_plasmon_eV": 11.49, "interband_onset_eV": null, "reflectance_percent": {"450 nm": 45, "550 nm": 59, "633 nm": 60, "650 nm": 61}, "permittivity_at_633_nm": {"ε1": -6.9, "ε2": 16}, "dip_in_reflectance": {"wavelength_nm": 420, "reflectance_percent": 40}, "interband_ε2": {"0.5 eV": 70, "0.75 eV": 52, "1 eV": 42, "1.25 eV": 30, "1.5 eV": 24, "2 eV": 15, "3 eV": 9.4, "5 eV": 5.8}, "plasmonic_quality_−ε1/ε2_at_633_nm": 0.44, "colour_CIELAB": {"L*": 80, "a*": -2, "b*": 13, "C*": 13}, "sunlight_absorbed_by_an_opaque_piece_percent": 38, "daylight_through_a_10_nm_film_percent": 33, "width_of_hyperbolic_range_eV": 0.0, "absorption_of_a_small_sphere_in_water_um2_per_um3": {"400 to 700 nm": 23, "700 to 1350 nm": 5.0}, "mean_interband_ε2_from_800_to_2500_nm": 42}, "structure": {"cell": {"a": 4.502, "c": 9.599}, "sites": [["La", "2g", 0, 0.5, 0.2439], ["Pd", "1a", 0, 0, 0], ["Pd", "1b", 0.5, 0.5, 0], ["Pd", "2g", 0, 0.5, 0.6176], ["Zn", "1c", 0.5, 0.5, 0.5], ["Zn", "2g", 0, 0.5, 0.8775], ["Ge", "1d", 0, 0, 0.5]], "relaxed_in": "r²SCAN", "starting_structure": "a calculated one from the Alexandria database"}, "ground_state": {"method": "r²SCAN", "program": "dft", "energy_above_hull_meV_per_atom": 53, "magnetic_order": "none"}, "notes_on_the_results": {"notes": ["The free electrons' plasma energy is 3.82 eV (4.3 across c and 2.8 along c). The plasmon is given for light polarised across c, where the crystal conducts best. With the transitions between bands, the lowest plasmon lies at 11.49 eV, where that polarisation's ε₁ rises through zero and ε₂, with the free electrons' part, is 1.2.", "For light polarised across c, the ε₂ of the transitions between bands is already over 1 at 0.3 eV, the lowest energy that is looked at, so no onset is given. A clear window, in which it stays under 1 just above the plasmon, is looked for only where the plasmon lies under 5 eV.", "At 633 nm, depending on the polarisation, it reflects 62% across c and 56% along c, a contrast of 6 points.", "The absorption of a small sphere of it in water has no strong, clear peak between 0.5 and 5 eV, but rises to 84 μm² per μm³ by 5 eV. The sphere's plasmon needs ε₁ near −3.5 and a small ε₂.", "From 2.70 eV to 3.53 eV, ε₁ is negative for one polarisation and positive for another, and that is the widest of several such stretches. But to count as hyperbolic it has to be larger in size than ε₂ in both, and no such range is 0.05 eV wide. Within that stretch it comes nearest at 2.86 eV, where ε is −1.4 + 7.7i across c and 1.8 + 9.9i along c."]}, "run_times": {"this_property": ["r²SCAN single point with independent-particle optics (10 atoms, 294 k-points, 147-point k-mesh for the optics, 176 bands, k·p interpolation between the k-points): 2.6 min on 4 vCPUs (Intel Xeon)."]}}